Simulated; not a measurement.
{"formula": "KAgSe", "space_group": "P4/nmm", "property": "refractive index and optical absorption", "method": {"name": "r²SCAN+rVV10 by independent particles, moved to HSE06's gap, without excitons, local fields, phonons or spin–orbit coupling", "program": "dft", "known_error": "In our tests on 54 crystals with direct gaps over 1.2 eV, it missed the refractive index measured below the gap by 3% on average, while Abbe numbers were about a quarter too high, and absorption near the edge was often only half the measured."}, "notes": ["The onsets share the error of HSE06's gap. In our tests on 80 compounds of Cu or Ag, HSE06 missed the measured gap by 0.35 eV on average, and was usually too narrow.", "The remaining notes are on the crystal's structure and ground state.", "A real form can lie above another if it is made at high pressure or temperature. DFT can also misrank two forms, as r²SCAN puts rutile above anatase, and hcp Co above bcc.", "r²SCAN+rVV10 puts Cu's and Ag's filled d levels too high, so such a compound's gap is typically 0.6 to 1.1 eV too narrow, and can close."], "caution": "Some of these results are doubtful; see the notes after them.", "values": {"refractive_index_at_long_wavelengths": 2.37, "electronic_permittivity": 5.63, "refractive_index_at_589_nm": 2.55, "refractive_index_at_589_nm_by_polarisation": {"across c": 2.49, "along c": 2.69}, "birefringence_at_long_wavelengths": 0.016, "birefringence_at_589_nm": 0.204, "abbe_number": null, "onset_of_direct_absorption_at_1_per_μm_eV": 1.46, "onset_above_band_gap_eV": 0.03, "onset_of_direct_absorption_at_10_per_μm_eV": 2.93, "direct_absorption_at_589_nm_per_μm": 4.2, "efficiency_of_an_ideal_solar_cell_0.5_μm_thick_by_direct_absorption_percent": 30.9}, "structure": {"origin_choice": 2, "cell": {"a": 4.463, "c": 7.643}, "sites": [["K", "2c", 0.25, 0.25, 0.34], ["Ag", "2a", 0.75, 0.25, 0], ["Se", "2c", 0.25, 0.25, 0.7808]], "relaxed_in": "r²SCAN+rVV10", "starting_structure": "a measured one from the Crystallography Open Database"}, "ground_state": {"method": "r²SCAN+rVV10", "program": "dft", "energy_above_hull_meV_per_atom": 8, "magnetic_order": "none"}, "notes_on_the_results": {"notes": ["Every transition is moved up by 0.52 eV, which makes the least direct gap 1.43 eV, as in HSE06. That is also its band gap.", "The transition across r²SCAN+rVV10's least direct gap, at Γ, is allowed: its Kane energy 2|p|²/m is 2.66 eV, as a mean over polarisations (4.0 across c and 0.00 along c). That is summed over the 2 transitions within about 0.03 eV of the lowest.", "Some polarisation reaches 1 per μm at 1.45 eV, and at 2.10 eV all of them do, a spread of 0.66 eV. By axis, it is first reached at 1.45 eV across c and 2.10 eV along c.", "Up to 8 eV, the mean ε₂, smoothed, has peaks of 6.7 at 5.2 eV, 7.0 at 5.9 eV and 6.3 at 7.3 eV.", "Light of 589 nm lies above the direct gap, so the index there is the real part of a complex one, which we haven't tested and which can change fast with the wavelength. The mean index rises by 0.0261 from 656 to 486 nm, for an Abbe number of 59.6, which doesn't count, since the crystal absorbs at or near those wavelengths.", "Sunlight (AM1.5G) offers 31.5 mA/cm² above the band gap of 1.43 eV, of which a film 500 nm thick on a mirror, with no reflection at its front, absorbs 29.5. With only the radiative loss of a perfect absorber with that gap, a film's efficiency would be 30.9%.", "Spin–orbit coupling, which is left out, narrows the band gap by 0.07 eV, and may move the onsets by as much.", "The remaining notes are on the crystal's structure and ground state.", "The crystal lies 8 meV per atom above another structure of this formula, one built by analogy with a form of KCuSe, in space group P6_3/mmc."]}, "run_times": {"this_property": ["HSE06 single point with band energies (6 atoms, 108 k-points, bands at 1 k-point): 23 s on 16 vCPUs (AMD EPYC).", "r²SCAN+rVV10 single point with independent-particle optics, 2 runs (6 atoms, 192 k-points): 13 s (1 k-point for the optics, 10 empty bands) and 2.9 min (29 empty bands) on 4 vCPUs (AMD EPYC).", "Together these used 18 vCPU-minutes."]}}